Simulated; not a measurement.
{"formula": "LaSbO3", "space_group": "R3m", "property": "elastic stiffness", "method": {"name": "r²SCAN, from the stresses under strains of about 1% with the atoms relaxed, at 0 K", "program": "dft", "known_error": "In our tests of r²SCAN on semiconductors and insulators without moments, the bulk modulus was typically 6% from the measured one (167 crystals), and the shear modulus 4%, mostly too high (57)."}, "notes": ["The constants are the independent ones, in Voigt's notation, with x along a and y in the plane of a and b.", "The first three moduli are a polycrystal's, as Hill's means of Reuss's and Voigt's bounds, and they give the sound speeds and the Debye temperature. The hydrostatic bulk modulus is a single crystal's, in the limit of zero pressure. The minimum conductivity is Cahill's estimate of what vibrations alone would carry in the same solid fully disordered, at high temperature, and isn't the crystal's.", "An elastically stable crystal can still have unstable vibrations.", "The values leave out spin–orbit coupling.", "The remaining notes are on the crystal's structure and ground state.", "The gap in r²SCAN is typically 20 to 30% too narrow, by our tests."], "caution": "Some of these results are doubtful; see the notes after them.", "structure": {"cell": {"a": 6.598, "c": 8.238}, "sites": [["La", "3a", 0, 0, 0], ["Sb", "3a", 0, 0, 0.3868], ["O", "9b", 0.1944, 0.8056, 0.9123]], "relaxed_in": "r²SCAN", "starting_structure": "a calculated one from the Alexandria database"}, "values": {"bulk_modulus_GPa": 49.5, "shear_modulus_GPa": 14.2, "young_modulus_GPa": 38.9, "poisson_ratio": 0.37, "elastically_stable": true, "elastic_constants_GPa": {"C11": 124, "C12": 91.2, "C13": 35.6, "C33": 32.0, "C44": 12.0, "C14": 3.4}, "density_g_per_cm3": 4.95, "hydrostatic_bulk_modulus_GPa": 31.9, "bulk_modulus_bounds_GPa": [31.9, 67.2], "shear_modulus_bounds_GPa": [12.5, 15.9], "universal_anisotropy_index": 2.5, "bulk_over_shear_modulus": 3.49, "young_moduli_along_x_y_z_GPa": [50.2, 50.2, 20.2], "linear_compressibilities_along_x_y_z_per_TPa": [-0.83, -0.83, 33.1], "longitudinal_sound_speed_km_per_s": 3.72, "transverse_sound_speed_km_per_s": 1.69, "mean_sound_speed_km_per_s": 1.91, "debye_temperature_K": 207, "minimum_lattice_thermal_conductivity_W_per_m_K": 0.52}, "ground_state": {"method": "r²SCAN", "program": "dft", "energy_above_hull_meV_per_atom": 122, "magnetic_order": "none"}, "notes_on_the_results": {"notes": ["The crystal is so anisotropic that its polycrystal's bulk modulus, and what follows from that, is only a rough guide.", "The remaining notes are on the crystal's structure and ground state.", "Another structure of this formula, one built by analogy with a form of LaAsO₃, in space group P2_1/m, lies 41 meV per atom below the crystal."]}, "run_times": {"this_property": ["r²SCAN relaxation in a fixed cell for the elastic constants, 5 runs (5 atoms, 196 k-points): from 12 s (2 steps) to 38 s (5 steps) on 4 vCPUs (Intel Xeon), summing to 2.7 min."]}}